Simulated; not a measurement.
{"film": "amorphous InGaZnO₄ of low density (5.24 g/cm³)", "defect": "an oxygen vacancy", "series": "Oxygen vacancies in amorphous InGaZnO₄ of low density (5.24 g/cm³), from site to site", "method": "Plane-wave PAW DFT in our DFT code, at the one k-point (¼, ¼, ¼) and at the film's own fixed lattice. r²SCAN found the structures, with the middle of a smooth cutoff at 330 eV in the searches and then at 540 eV. HSE06, DD-PBE0 and HISS are single points at those structures, at 510 eV. DD-PBE0 has 1/ε∞ = 0.307 of exact exchange, by the film's calculated ε∞, and HISS is a double range-separated hybrid. An even number of electrons was relaxed without spin, and then tested for a lower magnetic state in r²SCAN, but in the hybrids only at saddles with a narrow gap. \"HSE06, relaxed\" is no single point, but has each structure converged again in HSE06. At each charge DFT relaxed starting structures about the site, and for a full shell that stayed there a learned potential proposed more. The lowest form at the site was taken, which needn't be the lowest in the cell. Where hops were searched, it then settled, step by step, into any lower minimum that it reaches with its electrons kept, either over less than 0.2 eV or, if that minimum is no hop away, by a way no higher than its lowest hop. Values are for the settled form unless they say otherwise. A vacancy lies at that O site of the perfect film which is left over when all O are matched to those by the least movement, so it can move while trapped electrons stay on some of the same metals. An ionised one often settles at another site, and its main level then includes that move. Annealing, which wasn't done, would let an ionised one find lower sites and the glass close up further about it, and so raise its levels. A formation energy has the Fermi level at the conduction edge, counts O from ½O₂ and H from ½H₂ at rest, and has Kumagai and Oba's correction for a charge's images. A level (q/q′) is the Fermi level at which those charges tie. Levels are counted from the same method's conduction edge in the perfect cell, with its atoms at rest, so a negative one is in the gap and a positive one in the band. That edge is at Γ, from a 2×2×2 mesh. Electrons that spread over more than a quarter of the atoms are the band's, and give no value. Atoms' shares and charges, lengths and harmonic wavenumbers are r²SCAN's. A free energy adds the ideal gas and three modes for each atom that comes or goes, and no other change in the film's vibrations or edges. To see whether the glass itself had relaxed, each full shell's form was undone, with any missing O put back in the best of up to 25 holes. A form one hop away wasn't, and may include such a gain. It's the end of one of the lowest few hops, and others may end lower. In, Ga and Zn count as bonded to O within 2.65, 2.35 and 2.5 Å, and to H within 2.45, 2.2 and 2.25. A bond to O is broken or made if it passes that by 0.15 Å on both sides. Coordinates are in Å from the O, the vacant site, the H or the middle of two H.", "film's_making": "The film is modelled by 8 cubic, periodic and stoichiometric cells of 168 atoms, with no surface and no hydrogen of their own. A learned potential cooled each from a melt, at 10 K/ps from 1,900 to 700 K, in a swollen box that it then released, which left it less dense, with wider voids. r²SCAN relaxed the cells to zero pressure, though a cube keeps a shear stress of about 1 GPa, and aged them: it put a vacancy (neutral, and +2) or a proton at each O, or a hydride beside each metal atom, relaxed, undid that and relaxed again, and kept any form that was over 0.04 eV lower with no O–O or metal–metal bond. A wider search can still find lower ones. A sputtered or ALD film isn't made so, and its structure may differ.", "known_errors": "At 34 sites r²SCAN's search was repeated with twice the effort and another seed. Of their 60 forms, 49 kept their energy within 0.05 eV. Seven came out lower, by up to 0.4 eV (about 30% of r²SCAN's gap), and four higher, by up to 0.75. Forms in five compositions were relaxed again in cells eight times as large, in r²SCAN at the lower cutoff and with no new search. Some bare vacancies then gave their electrons to the band, and fell by 0.4 to 1.5 eV (30% of r²SCAN's gap or more), so the small cell can hold forms that a film wouldn't. They were all three neutral ones whose filled level lay within 0.3 eV of the conduction edge, three of 13 from there to 0.7, and seven of nine at +1 within 0.6, but none of 13 deeper forms. With electrons kept at the defect, 39 levels moved by 0.05 eV (root mean square; 4% of that gap), and 81 formation energies by 0.06, but 20 others, in which more than five atoms move over 0.5 Å, by 0.18 (15%). At the same structures, 16 r²SCAN levels differed in VASP by 0.04 eV, and 40 formation energies by 0.07 (root mean squares; 3 and 5% of the gap). From each method's conduction edge, 29 levels lay on average 0.57 eV higher in r²SCAN than in the RPA with G₀W₀'s edge, and 0.40 higher in HSE06 (19 and 14% of G₀W₀'s gap). DD-PBE0's and HISS's differed from the RPA's by 2 and 5% of it (root mean squares), though their gaps are 17% wider. Where the ionised vacancy barely stays at its site, how far it settles depends on the search. ", "lab_check": "We found no measured thermodynamic level or formation energy of this defect in an amorphous film, so those and their trends with composition are unchecked. In crystalline ZnO, each method makes the vacancy deep, with no stable +1 charge, as is observed. Its filled level's depth there was 32% (1.0 eV) less than its absorption peak's energy in HSE06, which misses our bar of 0.8 eV, and 9 to 11% less in DD-PBE0 and HISS. With no bar set, 53 neutral vacancies' filled levels in amorphous InGaZnO₄ were compared with the mean optical depths of states in two sorts of transistor, which were put down to vacancies only by comparison with DFT. On average HSE06's were 17 and 31% too shallow, DD-PBE0's 36 and 13% too deep, and HISS's within 15%. HSE06's gap of amorphous InGaZnO₄ is 21% under measured ones, and DD-PBE0's and HISS's are 8 to 9% over.", "cell": {"atoms": "In24 Ga24 Zn24 O96", "side_Å": 13.19, "film's_density_g/cm³": 5.24}, "site": "cell 5, site 92 (InGaZn2), an O that was chosen at random, apart from its cell's others", "that_O_in_the_perfect_film": {"its_metals_(and_how_many_O_each_has)": "Ga at 1.85 Å (4 O), In at 2.08 Å (5 O), Zn at 2.15 Å (5 O), Zn at 2.19 Å (5 O)", "Bader_charge_e": -1.29, "electron's_potential_energy_over_the_mean_at_O_eV": -0.36, "atoms_within_3.5_Å_xyz": "O 0.00 0.00 0.00; Ga 0.96 -1.21 -1.03; In 1.18 1.38 1.02; Zn -0.59 1.26 -1.64; Zn -1.18 -1.70 0.72; O 0.20 -0.43 -2.65; O 0.34 -2.74 -0.29; O 0.48 2.75 -0.63; O -2.62 -0.53 1.44; O -2.38 1.76 -0.92; O 2.68 -0.73 -1.37; O 1.56 -0.08 2.76; O -1.52 2.36 1.60"}, "cell's_gap_eV": {"r²SCAN": 1.35, "HSE06": 2.49, "DD-PBE0": 3.74, "HISS": 3.38, "HSE06, relaxed": 2.54}, "calculated_static_permittivity_in_the_correction": 10.0, "charges": [{"charge": "+2", "starting_structures": "27, of which 1 went to another place or bonding", "film's_change": {"furthest_move": "Ga by 0.92 Å", "move_over_0.5_Å": "1 Ga and 1 O", "bonds_made": "1 In–O and 1 Ga–O"}, "atoms_within_3.5_Å_xyz": "In 1.17 1.60 1.07; Zn -0.56 1.28 -1.92; Zn -1.24 -1.99 0.73; O 0.15 -0.51 -2.52; O 0.31 -2.67 -0.20; O 0.53 2.59 -0.77; Ga 1.21 -1.91 -1.57; O -1.09 2.14 1.47; O -2.46 -0.61 1.36; O -2.29 1.65 -0.98; O 1.46 0.02 2.62; O 2.65 -0.78 -1.43; Zn -3.05 1.29 0.84", "formation_energy_eV": {"r²SCAN": 4.58, "HSE06": 4.99, "DD-PBE0": 6.2, "HISS": 6.27, "HSE06, relaxed": 5.04}, "of_which_the_images'_correction_in_r²SCAN_eV": 0.54, "a_lower_form_one_hop_away": {"hop": "the vacancy moves", "barrier_in_r²SCAN_eV": 1.28, "formation_energy_eV": {"r²SCAN": 4.06, "HSE06": 4.28, "DD-PBE0": 5.34, "HISS": 5.24, "HSE06, relaxed": 4.33}}}, {"charge": "+1", "starting_structures": "5", "trapped_electrons": {"of_the_highest_filled_level": "In with 4 O has 35% (and gains 0.50 e), Zn with 4 O has 4% (and gains 0.06 e)", "closest_of_those_metals": "In–Zn at 3.28 Å, against 3.20 in the perfect film"}, "film's_change": {"furthest_move": "Ga by 0.89 Å", "move_over_0.5_Å": "1 Ga and 1 O", "bonds_made": "1 Ga–O"}, "trapped_electrons'_Kohn–Sham_level_eV": {"r²SCAN": -0.73, "HSE06": -1.26, "DD-PBE0": -2.32, "HISS": -1.76, "HSE06, relaxed": -1.32}, "formation_energy_eV": {"r²SCAN": 4.32, "HSE06": 4.49, "DD-PBE0": 5.15, "HISS": 5.33, "HSE06, relaxed": 4.51}, "of_which_the_images'_correction_in_r²SCAN_eV": 0.13}, {"charge": "0", "starting_structures": "31", "trapped_electrons": {"of_the_highest_filled_level": "Ga with 3 O has 15% (and gains 0.60 e), In with 4 O has 15% (and gains 0.56 e)", "closest_of_those_metals": "Ga–In at 2.64 Å, against 3.31 in the perfect film"}, "film's_change": {"furthest_move": "Ga by 0.45 Å"}, "atoms_within_3.5_Å_xyz": "Ga 0.95 -0.86 -0.74; In 1.21 1.16 0.93; Zn -1.27 -1.93 0.75; Zn -0.56 1.47 -1.89; O 0.16 -0.29 -2.51; O 0.32 -2.52 -0.24; O 0.47 2.77 -0.73; O -2.54 -0.57 1.37; O -2.30 1.71 -0.97; O 2.71 -0.77 -1.36; O -1.59 2.38 1.57; O 1.64 -0.18 2.86", "trapped_electrons'_Kohn–Sham_level_eV": {"r²SCAN": -1.3, "HSE06": -2.06, "DD-PBE0": -3.19, "HISS": -2.69, "HSE06, relaxed": -2.08}, "formation_energy_eV": {"r²SCAN": 3.27, "HSE06": 3.06, "DD-PBE0": 3.15, "HISS": 3.37, "HSE06, relaxed": 3.06}}], "level_(+2/0)_from_the_conduction_edge_eV": {"r²SCAN": -0.65, "HSE06": -0.97, "DD-PBE0": -1.52, "HISS": -1.45, "HSE06, relaxed": -0.99}, "that_level_with_the_lower_forms_one_hop_away_eV": {"r²SCAN": -0.4, "HSE06": -0.61, "DD-PBE0": -1.1, "HISS": -0.93, "HSE06, relaxed": -0.64}, "stable_charge_at_the_conduction_edge,_before_any_hop": {"r²SCAN": "0", "HSE06": "0", "DD-PBE0": "0", "HISS": "0", "HSE06, relaxed": "0"}, "those_methods_agree_on_it": true, "levels_with_every_charge_at_the_chosen_site_eV": {"(+2/+1)": {"r²SCAN": -0.26, "HSE06": -0.51, "DD-PBE0": -1.05, "HISS": -0.94, "HSE06, relaxed": -0.53}, "(+1/0)": {"r²SCAN": -1.05, "HSE06": -1.43, "DD-PBE0": -2.0, "HISS": -1.96, "HSE06, relaxed": -1.45}}, "correlation_energy_U_there,_the_second_electron's_level_less_the_first's_eV": {"r²SCAN": -0.79, "HSE06": -0.92, "DD-PBE0": -0.95, "HISS": -1.01, "HSE06, relaxed": -0.93}, "note_on_the_runs": "A run of rough relaxations has up to four, with the time of all and the steps of the longest.", "run_times": ["rough r²SCAN relaxations of a search, in our DFT code, 21 runs (167 to 168 atoms): 62 to 452 s each on 8 vCPUs (AMD EPYC).", "relaxations with a learned potential, and not DFT, 2 runs (167 atoms): 4 to 5 s each on one shared H100.", "r²SCAN relaxation and single point, in our DFT code, 4 runs (167 to 168 atoms): 256 to 617 s each on 8 vCPUs (AMD EPYC).", "single points in HSE06, DD-PBE0, HISS, with the search for lower states, in our DFT code, 4 runs (167 to 168 atoms): 40 to 111 s each on one H200.", "HSE06 relaxation and single point, in our DFT code, 4 runs (167 to 168 atoms): 20 to 60 s each on one H200.", "rough r²SCAN relaxations of a search, in our DFT code, 2 runs (167 atoms): 158 to 265 s each on 4 vCPUs (AMD EPYC).", "the molecule O₂ in each method, in our DFT code (2 atoms): 46 s on one H200.", "r²SCAN force constants by finite differences, in our DFT code (168 atoms): 263 s on 8 vCPUs (AMD EPYC).", "single points in r²SCAN, HSE06, DD-PBE0, HISS, with the search for lower states, in our DFT code (168 atoms): 127 s on one H200.", "single points in HSE06, with the search for lower states, in our DFT code (168 atoms): 38 s on one H200."]}